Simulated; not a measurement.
{"formula": "Pb2ZrTiO6", "space_group": "P4mm", "property": "point defect", "of": {"defect": "Nb on Ti's site"}, "method": {"name": "HSE06 supercell at one k-point, with the atoms held where r²SCAN left them after a search in PBEsol, and corrected for its size", "program": "VASP 6.6.1, with our DFT code for the band gap and the permittivities, and pydefect 0.10.1 for the correction", "known_error": "Twenty donors' levels were 0.13 eV from measured ones on average, but the eight deeper than 0.1 eV were 0.3 off and the worst 1.2."}, "notes": ["Charges from +1 to −1 were calculated, in a supercell of 80 atoms whose images lie 11.3 Å apart. There, at one mean-value k-point, away from Γ, VASP relaxed eight defect structures with PBEsol, and then, with r²SCAN, the best at each charge that the defect held. A relaxation stops, often at its first step in the second functional, once it is predicted to gain under 4 meV more in the first or 8 meV in the second, and that gain is counted. One that runs out of steps may have up to 50 meV left. The size correction (after Kumagai and Oba) uses a static permittivity of 20 to 161 by axis.", "Only the nearest neighbours are listed, so longer bonds may be left out.", "In such a compound of Pb and Ti, HSE06's gap may be too wide as well as too narrow, and the levels' depths err with it.", "The remaining notes are on the crystal's structure and ground state.", "The gap in r²SCAN is typically 20 to 30% too narrow, by our tests.", "With spin–orbit coupling a gap in r²SCAN is usually too narrow, so it needn't be nearer the real one than the gap without."], "caution": "Some of these results are doubtful; see the notes after them.", "values": {"host_band_gap_eV": 3.47, "stable_charges": null, "transition_levels": [{"charges": "+1/0", "above_valence_band_eV": null, "below_conduction_band_eV": null}]}, "structure": {"cell": {"a": 5.646, "c": 4.324}, "sites": [["Pb", "2c", 0.5, 0, 0], ["Zr", "1a", 0, 0, 0.4384], ["Ti", "1b", 0.5, 0.5, 0.4486], ["O", "1a", 0, 0, 0.8948], ["O", "1b", 0.5, 0.5, 0.8516], ["O", "4d", 0.2584, 0.2584, 0.3537]], "relaxed_in": "r²SCAN", "starting_structure": "a calculated one from the Materials Project"}, "ground_state": {"method": "r²SCAN", "program": "our DFT code", "energy_above_hull_meV_per_atom": 21, "magnetic_order": "none"}, "notes_on_the_results": {"notes": ["VASP then ran HSE06 on two of the defect's structures and on the perfect cell, with the atoms held. Those are the states that were stable in r²SCAN or might become so, and the hybrid hasn't tested any other charge. The valence-band top is the perfect cell's highest level, moved by r²SCAN's step from its k-point to the true top, and the gap of 3.5 eV is HSE06's by our DFT code. These values leave out spin–orbit coupling, which narrows the ground state's gap by 0.18 eV.", "The study in r²SCAN has these doubts. An electron traps itself beside it by 0.44 eV, and in the perfect crystal by 0.32 eV, so the defect hardly binds it, and the energy and levels at a charge of 0 aren't counted. The hybrid ran only on its structures, so a level beside a charge of 0 isn't settled here either.", "As the Fermi level rises through the gap, the defect's charge seems to go from +1 to 0. (+1/0) isn't settled: at a charge of 0, the study in r²SCAN, with self-interaction taken out, traps its electron, and the hybrid binds it less than that study does, and by under 0.6 eV if at all, on a structure from that study. It isn't known whether the defect can turn negative.", "Counting from the valence-band top, the study from r²SCAN's energies, in the same gap, has (+1/0) at 3.03 eV. That study's energy at a charge of 0 isn't plain r²SCAN's, whose self-interaction tends to spread a carrier. The trapped electron's energy is taken from its orbital, as calculated in the same structure without that carrier. Not all of that study's levels are settled.", "At a charge of +1, it has 5 O at 1.84 to 2.00 Å, where Ti had 5 O at 1.74 to 1.97 Å.", "With self-interaction taken out, the study in r²SCAN traps an electron 0.44 eV from the conduction-band bottom, at a charge of 0. Methods can differ by half an eV or more on such a carrier, even on one structure.", "Where Nb has a partly filled d or f shell, its levels are less sure, since its structures and spins are r²SCAN's, and a hybrid too can misplace such a shell. At a charge of −1 the extra electrons spread widely from each of the search's usual starting structures that settled in PBEsol, whose conduction band lies too low. So four distorted starting structures were relaxed again at a k-point where that band lies 0.41 eV higher. None gave a settled structure with those electrons localised in the gap. A DX centre isn't ruled out.", "These further numbers aren't settled. A state at a charge of 0 isn't counted, since a carrier is bound less than in r²SCAN with its self-interaction taken out. If it is counted, then by HSE06's own states, at +1 and 0, (+1/0) lies 0.26 eV below the conduction-band bottom.", "No starting structure put a second electron into the first one's distortion, so a state with two may lie lower than any here, which would deepen its level or add one."]}, "run_times": {"this_property": ["Our DFT code, r²SCAN single point (10 atoms, 72 k-points): 4 s on 4 vCPUs (AMD EPYC 9R45).", "Our DFT code, HSE06 single point with band energies (10 atoms, 64 k-points, bands at 2 k-points): 24 s on 16 vCPUs (Intel Xeon 6975P-C).", "Our DFT code, r²SCAN single point with band energies (10 atoms, 175 k-points, bands at 4 k-points): 6 s on 4 vCPUs (AMD EPYC).", "Our DFT code, r²SCAN DFPT Γ-point phonons, permittivity and Born charges with their ground state (10 atoms, 72 k-points, further k-points of its own for the field's response): 61 s on 4 vCPUs (Intel Xeon 6975P-C).", "Our DFT code, r²SCAN DFPT Γ-point phonons with their ground state (10 atoms, 250 k-points): 62 s on 4 vCPUs (Intel Xeon 6975P-C).", "pydefect, finite-size charge corrections, 16 runs: 2 to 4 s each on 4 vCPUs, summing to 44 s.", "Its runs, timed or not, include those on the perfect crystal, and the semilocal search for the defect's structures."]}}